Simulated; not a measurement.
{"material": "amorphous SiO₂/largely crystalline HfO₂ with an oxide layer of 50% Ba and 50% Y, at 3.6×10¹⁴ cations/cm²", "family": "thinner and thicker dipole layers between amorphous silica and largely crystalline hafnia", "design": {"dopant": "Y", "codopant": "Ba", "share": 50, "cations": 4}, "added_cations_1e14_per_cm2": {"Ba": 1.81, "Y": 1.81}, "method": "Learned potentials made this structure. NEP89 quenched the two films, and PET-MAD relaxed them, and then, with every mass set to 25 u, melted the middle of the stack at 5000 K, held it at 3200 K for 4.5 ps, cooled it to 1400 K in 9 ps and then to 100 K, and relaxed it. r²SCAN at 500 eV (PAW, Γ point, dipole correction) then relaxed it for up to 12 steps, towards 0.12 eV/Å. Atoms tagged 0 stayed where the potentials put them, and those tagged 2 moved as one body. The undoped stacks' and crystalline oxides' values were calculated beforehand in the DFT code, with the same PAW files. A threshold shift is the vacuum step of a blank, which is the same stack with a layer of HfO₂, less this stack's. The blank's layer has as many cations as this one. What HSE06 adds to the blank is taken from a blank with eight. No cell was tested for whether bonds still join the silica to the hafnia.", "check_against_measurements": "At this dose the method failed its check. With La, Al and Y, mean shifts from the blank were 0.165 V off, where predicting no shift gives 0.166, though the three came out in the measured order. From the stack with no layer, which wasn't the check's zero, they were 0.05 V off. The measured values were interpolated or scaled from other doses, and the other elements and quantities are unchecked at this one. No measured shift was compared for Ba. Measured with Y alone, in other stacks: −0.14 V for 0.1 nm of its oxide, and −0.22 V for 0.7 nm (Zheng et al., IEEE Transactions on Electron Devices, 2022).", "limits": "There is no silicon channel, gate metal or fixed charge, and the layer was put at the interface by hand. The potentials have no explicit long-range electrostatics. PET-MAD's energies favour large dipoles more than r²SCAN's do, so it probably exaggerates differences between layers. The slab's free faces can set its gap. The melt's height is fixed by an assumed volume for each oxide, which the added thickness mostly repeats.", "note": "This is one small glass. Its step scatters from glass to glass by 0.6 to 1.2 V, depending on the layer, so only the mean of many is a prediction. A state's shares are as the DFT code divides it among the atoms, and another division would give other shares.", "zero_of_the_shifts": "The blank only adds HfO₂ to HfO₂, which should shift nothing, yet its vacuum step lies 0.21 ± 0.05 V from that of the stack with no layer, for an unknown cause. So the zero of these shifts is unsure by about that much, and those from the blank were mostly more negative than the measured ones.", "threshold_shift_of_all_cells_V": {"mean": -0.535, "standard_error": 0.074, "cells": 128, "mean_from_the_stack_with_no_layer": -0.322}, "r2SCAN": {"vacuum_step_hafnia_less_silica_eV": -1.07, "slab_gap_eV": 4.48, "highest_filled_state_shares": {"O": 0.95, "Si": 0.0, "Hf": 0.05, "Y": 0.0, "Ba": 0.0}, "lowest_empty_state_shares": {"O": 0.52, "Si": 0.03, "Hf": 0.38, "Y": 0.04, "Ba": 0.03}, "threshold_shift_V": -0.44, "largest_force_left_eV_per_angstrom": 0.115, "dopants": {"Ba": {"effective_coordination_number": 5.46, "oxygen_bond_angstrom": 2.712, "share_of_its_oxygens_on_Si": 0.42, "share_of_its_oxygens_on_Hf": 0.67}, "Y": {"effective_coordination_number": 4.38, "oxygen_bond_angstrom": 2.205, "share_of_its_oxygens_on_Si": 0.5, "share_of_its_oxygens_on_Hf": 0.5}}, "Si_O_Si_bridges": 44, "oxygens_on_one_Si": 8, "O_O_bonds": 0}, "structure_from_the_learned_potentials": {"cell_angstrom": [10.5, 10.5, 28.0], "elements": "O O O O O O Si O Si Si Si O O O O O Si Si Si O O O O O O Si Si Si O O O Si O O O O Si O O O O Si O O O O Si Si O O Si Si O O Si O O O O O Si Si Si Si O O O Si O O O Si O O Hf O O Hf O Hf O O O Hf O Hf O O O O Hf O Hf Hf Hf Hf O O O O O O Hf O O O Hf O Hf O O O O Hf O O Hf Hf O O O Hf O O Hf O Hf O O O Hf Hf O O O Hf Hf O O O O Hf O O O Y O O Ba O O Ba Y", "tags": "101110011011010001010010011000100001011110010000100011110011111001010101211122122221221112212111211211222111121122221212211221122111221221112221111111111", "positions_angstrom": [[7.94, 2.526, 10.093], [5.072, 6.774, 6.58], [5.805, 5.822, 9.924], [8.268, 4.399, 11.987], [1.554, 8.095, 12.017], [7.881, 7.636, 6.243], [1.552, 8.604, 6.585], [6.14, 8.416, 10.818], [4.228, 5.504, 9.858], [4.148, 9.952, 6.418], [7.01, 9.724, 11.212], [3.569, 6.762, 10.629], [2.979, 3.093, 6.487], [3.866, 1.902, 12.307], [3.766, 5.393, 8.31], [9.77, 1.144, 8.674], [4.413, 2.364, 6.718], [8.343, 7.905, 13.345], [8.202, 1.289, 9.078], [3.977, 4.099, 10.652], [1.189, 4.68, 8.069], [5.832, 3.13, 6.41], [5.907, 0.153, 12.018], [2.469, 7.542, 7.45], [9.342, 5.638, 5.522], [3.021, 5.424, 13.575], [4.293, 0.384, 11.889], [9.357, 4.074, 5.968], [6.7, 7.83, 8.434], [0.802, 9.751, 7.449], [1.192, 6.648, 9.843], [0.252, 5.694, 8.93], [4.373, 0.968, 5.87], [9.897, 6.681, 7.929], [2.63, 5.498, 5.987], [8.088, 6.754, 10.391], [3.447, 0.871, 8.872], [8.274, 1.806, 12.7], [0.666, 10.116, 10.177], [6.102, 3.134, 11.904], [2.025, 5.605, 12.304], [7.42, 2.819, 6.69], [1.883, 1.278, 8.688], [3.995, 4.091, 13.326], [0.444, 3.66, 5.88], [4.423, 2.023, 8.307], [1.805, 4.212, 6.612], [0.62, 0.262, 8.688], [1.497, 8.612, 15.189], [3.784, 10.035, 8.01], [9.432, 7.019, 6.389], [6.34, 7.835, 6.857], [8.134, 9.215, 12.307], [9.898, 5.037, 10.168], [6.644, 7.191, 9.886], [2.186, 4.899, 14.835], [8.34, 2.939, 5.282], [7.462, 1.465, 7.624], [6.805, 7.44, 13.743], [3.769, 0.344, 10.369], [4.538, 3.346, 11.976], [8.9, 5.696, 11.294], [5.414, 7.085, 14.565], [3.541, 6.37, 7.035], [8.438, 3.956, 7.366], [7.638, 10.47, 9.916], [2.795, 9.296, 5.712], [7.715, 2.885, 11.687], [5.598, 9.187, 6.292], [9.189, 6.678, 12.627], [0.24, 7.899, 5.846], [2.038, 6.835, 11.2], [7.801, 3.181, 20.7], [1.143, 2.754, 16.676], [2.394, 6.641, 18.634], [9.157, 8.572, 14.573], [7.8, 10.182, 20.7], [3.962, 1.428, 21.197], [1.732, 0.794, 14.231], [1.297, 6.677, 22.292], [7.845, 1.43, 22.657], [10.329, 6.679, 20.898], [10.328, 3.178, 20.9], [7.632, 3.23, 18.486], [2.592, 4.927, 22.668], [1.297, 3.177, 22.292], [1.239, 8.224, 18.139], [6.1, 10.237, 17.069], [8.909, 10.302, 16.887], [7.844, 4.929, 22.655], [6.552, 3.176, 22.286], [3.699, 8.525, 19.092], [9.214, 4.928, 21.184], [2.267, 3.244, 18.506], [5.017, 4.903, 17.259], [7.635, 10.152, 18.536], [0.151, 1.427, 22.713], [1.16, 1.5, 18.941], [4.314, 1.169, 15.326], [5.405, 1.426, 22.718], [3.655, 3.272, 16.984], [6.519, 1.453, 18.788], [1.298, 10.176, 22.293], [0.15, 4.928, 22.714], [2.551, 6.68, 20.711], [6.625, 5.199, 18.361], [10.226, 1.468, 17.47], [8.991, 4.883, 19.06], [4.977, 1.461, 17.362], [10.327, 10.177, 20.901], [5.765, 5.947, 15.657], [3.686, 1.388, 18.94], [5.075, 10.177, 20.905], [6.551, 6.676, 22.286], [2.592, 1.43, 22.669], [5.404, 8.426, 22.718], [4.89, 8.501, 17.377], [9.215, 1.428, 21.185], [0.91, 10.414, 16.982], [2.55, 3.182, 20.709], [7.802, 6.681, 20.699], [8.137, 6.712, 18.575], [3.484, 10.01, 17.033], [2.592, 8.429, 22.666], [3.964, 8.427, 21.195], [8.961, 8.547, 19.127], [10.365, 8.719, 16.386], [5.404, 4.927, 22.717], [7.844, 8.428, 22.654], [9.336, 7.033, 16.964], [2.182, 10.142, 18.592], [3.001, 9.914, 14.932], [0.15, 8.426, 22.714], [5.075, 3.177, 20.905], [4.862, 8.489, 15.256], [6.552, 10.176, 22.287], [9.215, 8.427, 21.184], [3.85, 6.701, 17.237], [8.976, 1.379, 19.071], [6.6, 8.12, 18.312], [5.076, 6.676, 20.903], [3.962, 4.927, 21.196], [2.55, 10.183, 20.71], [3.787, 4.844, 19.052], [1.319, 5.03, 18.231], [2.706, 2.657, 14.993], [3.466, 9.89, 12.845], [6.119, 3.132, 16.986], [10.262, 4.887, 15.972], [8.852, 2.894, 16.917], [4.119, 6.624, 13.674], [7.321, 0.508, 14.606], [1.099, 10.045, 12.212]]}, "structure_after_r2SCAN": {"cell_angstrom": [10.5, 10.5, 28.0], "elements": "O O O O O O Si O Si Si Si O O O O O Si Si Si O O O O O O Si Si Si O O O Si O O O O Si O O O O Si O O O O Si Si O O Si Si O O Si O O O O O Si Si Si Si O O O Si O O O Si O O Hf O O Hf O Hf O O O Hf O Hf O O O O Hf O Hf Hf Hf Hf O O O O O O Hf O O O Hf O Hf O O O O Hf O O Hf Hf O O O Hf O O Hf O Hf O O O Hf Hf O O O Hf Hf O O O O Hf O O O Y O O Ba O O Ba Y", "tags": "101110011011010001010010011000100001011110010000100011110011111001010101211122122221221112212111211211222111121122221212211221122111221221112221111111111", "positions_angstrom": [[7.973, 2.551, 10.06], [5.072, 6.774, 6.58], [5.861, 5.8, 9.908], [8.251, 4.478, 11.951], [1.642, 8.119, 11.942], [7.881, 7.636, 6.243], [1.552, 8.604, 6.585], [6.134, 8.403, 10.804], [4.281, 5.501, 9.829], [4.148, 9.952, 6.418], [6.998, 9.728, 11.131], [3.617, 6.789, 10.531], [2.979, 3.093, 6.487], [3.919, 1.944, 12.275], [3.766, 5.393, 8.31], [9.77, 1.144, 8.674], [4.413, 2.364, 6.718], [8.472, 8.006, 13.168], [8.202, 1.289, 9.078], [4.059, 4.078, 10.586], [1.189, 4.68, 8.069], [5.832, 3.13, 6.41], [5.944, 0.169, 11.978], [2.469, 7.542, 7.45], [9.342, 5.638, 5.522], [3.161, 5.535, 13.429], [4.318, 0.412, 11.862], [9.357, 4.074, 5.968], [6.7, 7.83, 8.434], [0.802, 9.751, 7.449], [1.191, 6.669, 9.804], [0.252, 5.694, 8.93], [4.373, 0.968, 5.87], [9.897, 6.681, 7.929], [2.63, 5.498, 5.987], [8.134, 6.796, 10.352], [3.447, 0.871, 8.872], [8.477, 1.902, 12.632], [0.647, 10.127, 10.179], [6.188, 3.075, 11.893], [2.108, 5.616, 12.193], [7.42, 2.819, 6.69], [1.883, 1.278, 8.688], [4.129, 4.186, 13.215], [0.444, 3.66, 5.88], [4.423, 2.023, 8.307], [1.805, 4.212, 6.612], [0.62, 0.262, 8.688], [1.548, 8.662, 14.909], [3.784, 10.035, 8.01], [9.432, 7.019, 6.389], [6.34, 7.835, 6.857], [8.238, 9.274, 12.103], [9.918, 5.018, 10.154], [6.666, 7.185, 9.879], [2.372, 5.058, 14.726], [8.34, 2.939, 5.282], [7.462, 1.465, 7.624], [6.943, 7.558, 13.553], [3.832, 0.371, 10.342], [4.636, 3.357, 11.912], [8.942, 5.735, 11.25], [5.522, 7.204, 14.314], [3.541, 6.37, 7.035], [8.438, 3.956, 7.366], [7.58, 10.475, 9.829], [2.795, 9.296, 5.712], [7.802, 2.932, 11.646], [5.598, 9.187, 6.292], [9.317, 6.734, 12.534], [0.24, 7.899, 5.846], [2.094, 6.868, 11.116], [7.934, 3.31, 20.373], [1.273, 2.879, 16.378], [2.524, 6.753, 18.318], [9.325, 8.756, 14.308], [7.934, 10.311, 20.374], [4.096, 1.556, 20.871], [1.748, 0.895, 14.003], [1.43, 6.805, 21.966], [7.978, 1.558, 22.331], [10.462, 6.807, 20.572], [10.461, 3.307, 20.574], [7.772, 3.355, 18.158], [2.725, 5.056, 22.342], [1.431, 3.305, 21.966], [1.367, 8.349, 17.841], [6.235, 10.354, 16.794], [9.061, 10.422, 16.59], [7.978, 5.057, 22.329], [6.685, 3.304, 21.96], [3.823, 8.63, 18.793], [9.348, 5.056, 20.858], [2.382, 3.372, 18.198], [5.131, 5.005, 16.951], [7.775, 10.275, 18.234], [0.284, 1.555, 22.386], [1.276, 1.624, 18.634], [4.383, 1.264, 15.078], [5.538, 1.554, 22.392], [3.787, 3.367, 16.696], [6.648, 1.584, 18.488], [1.431, 10.304, 21.966], [0.284, 5.057, 22.388], [2.684, 6.809, 20.385], [6.754, 5.326, 18.026], [10.367, 1.587, 17.146], [9.12, 5.003, 18.73], [5.102, 1.588, 17.085], [10.46, 10.305, 20.575], [5.869, 6.033, 15.362], [3.804, 1.508, 18.645], [5.209, 10.305, 20.579], [6.684, 6.804, 21.96], [2.725, 1.559, 22.343], [5.537, 8.554, 22.391], [5.033, 8.608, 17.11], [9.348, 1.556, 20.859], [1.106, 10.548, 16.639], [2.683, 3.31, 20.383], [7.935, 6.809, 20.373], [8.263, 6.822, 18.256], [3.644, 10.113, 16.794], [2.726, 8.558, 22.34], [4.097, 8.555, 20.869], [9.122, 8.673, 18.78], [10.484, 8.824, 16.172], [5.538, 5.055, 22.391], [7.977, 8.557, 22.328], [9.437, 7.123, 16.626], [2.313, 10.272, 18.306], [3.007, 10.032, 14.783], [0.283, 8.554, 22.388], [5.209, 3.305, 20.579], [4.983, 8.595, 15.009], [6.685, 10.304, 21.961], [9.348, 8.555, 20.858], [3.984, 6.823, 16.937], [9.109, 1.504, 18.745], [6.744, 8.247, 18.031], [5.209, 6.804, 20.577], [4.096, 5.055, 20.87], [2.683, 10.311, 20.384], [3.909, 4.973, 18.733], [1.443, 5.153, 17.922], [2.811, 2.754, 14.715], [3.497, 9.9, 12.775], [6.256, 3.244, 16.673], [10.382, 4.996, 15.619], [8.989, 3.003, 16.6], [4.258, 6.735, 13.389], [7.39, 0.58, 14.436], [0.951, 9.993, 12.253]]}, "run_times": ["melt and quench of 2 cells with the learned potential PET-MAD, 64 runs (153 atoms): 1,870 to 5,090 s each on 4 vCPUs (AMD EPYC, Intel Xeon).", "r²SCAN relaxation, 128 runs (153 atoms): 103 to 1,250 s each on 16 vCPUs (AMD EPYC, Intel Xeon).", "HSE06 single point, 4 runs (153 atoms): 381 to 768 s each on 16 vCPUs (AMD EPYC, Intel Xeon)."]}